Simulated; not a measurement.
{"property": "migration barrier of a dopant or an impurity", "host": "TiSi2", "host_structure": "C54", "guest": "Co", "defect": "Co on a site of Ti, paired with a vacancy of Ti", "definition": "The highest point of the lowest path that was found on which the guest can travel without end in at least one direction, counted from the defect's lowest form (a form is a relaxed local minimum). As for diffusion in equilibrium, the path needn't pass through that form, though a guest that starts there has to get out of it first. Only paths on which the vacancy stays within 4.9 Å of the guest's site count, so the path has any way that the vacancy needs round the guest as well as their exchange. At most one host atom may be on a site of another element, and it has to stay near the guest. It leaves out the energy to form the vacancy.", "method": "Plane-wave PAW DFT in our DFT code, on the host's r²SCAN lattice, with the supercell fixed and all atoms free. Forms were relaxed from many starts and joined by climbing-image elastic bands, in r²SCAN at 420 eV, in 96 sites with 2×2×2 k-points. In all it took 32 relaxations and 52 bands in r²SCAN. r²SCAN's barrier is from single points on the deciding structures, at 520 eV with 4×4×4 k-points. The moments were free, from one start in which none was reversed. There is no zero-point, thermal, spin–orbit or added dispersion term.", "known_errors": "r²SCAN missed 10 measured activation energies of solutes in Cu and Al by 0.23 eV on average (at worst 0.56 too low). No other host was checked. The search can miss a lower form or path. A second one, with other random starts and twice the effort, moved 3 of 97 barriers by over 0.1 eV. VASP, on the same structures, came within 0.02 eV of 18 r²SCAN barriers of closed-shell defects in hosts with a gap, on average, and 0.11 at worst.", "doubts": ["Some of these results are doubtful; see the notes after them."], "migration_barrier_eV": {"r2SCAN": 4.12}, "r2SCAN_barrier_is_for_travel": "along [1 -1 0]", "highest_hop_in_which_the_guest_moves": {"top_over_the_lowest_form_eV": {"r2SCAN": 3.37}, "top_over_its_own_lower_end_in_r2SCAN_as_relaxed_eV": 0.75}, "directions": {"about": "These are r²SCAN's as relaxed, and those by extent count from form A. Directions and planes are in the conventional cell, and stand for their equivalents, which together may span more dimensions than one path does. All but the lowest had a lighter search, and so are upper bounds.", "r2SCAN_barriers_by_extent_of_travel_eV": {"along [1 -1 0]": 4.07, "in all three dimensions": 4.15}}, "path": {"about": "Structures and energies here are r²SCAN's as relaxed, before the final single points, and energies count from form A. A letter stands for all of a form's copies by symmetry, and a hop may be taken either way. Up to five of the lowest forms are listed, with those on the path. Other atoms than those named may lie well off their sites.", "forms": {"A": {"r2SCAN_energy_eV": 0.0, "is": "Co on a site of Ti, with a site of Ti empty 3.2 Å from its own. Nearest to the guest are 10 Si at 2.43 to 2.85 Å."}, "B": {"r2SCAN_energy_eV": 0.31, "is": "Co on a site of Ti, with a site of Ti empty 4.8 Å from its own. Nearest to the guest are 4 Si at 2.43 to 2.50 Å and 6 Si at 2.72 to 2.89 Å."}, "C": {"r2SCAN_energy_eV": 0.34, "is": "Co on a site of Ti, with a site of Ti empty 4.9 Å from its own. Nearest to the guest are 4 Si at 2.46 to 2.54 Å and 6 Si at 2.74 to 2.82 Å."}, "D": {"r2SCAN_energy_eV": 0.41, "is": "Co on a site of Ti, with a site of Ti empty 4.8 Å from its own. Nearest to the guest are 4 Si at 2.46 to 2.50 Å and 6 Si at 2.72 to 2.85 Å."}, "E": {"r2SCAN_energy_eV": 0.49, "is": "Co on a site of Ti, with a site of Ti empty 4.7 Å from its own. Nearest to the guest are 9 Si at 2.40 to 2.95 Å."}, "F": {"r2SCAN_energy_eV": 2.59, "is": "Co between the sites, which leaves two sites empty, 4.7 Å apart. Nearest to the guest are 4 Si at 2.08 to 2.19 Å and 1 Ti at 2.41 Å."}, "G": {"r2SCAN_energy_eV": 2.67, "is": "Co between the sites, which leaves two sites empty, 4.7 Å apart. Nearest to the guest are 4 Si at 2.07 to 2.17 Å and 1 Ti at 2.54 Å."}}, "hops": [{"hop": 1, "between": ["A", "C"], "largest_moves": "Ti by 3.2 Å", "r2SCAN_energies_along_it_eV": [0.0, 0.42, 1.75, 3.34, 4.07, 3.75, 2.42, 1.23, 0.53, 0.34], "is_the_highest": true}, {"hop": 2, "between": ["E", "C"], "largest_moves": "Ti by 3.2 Å", "r2SCAN_energies_along_it_eV": [0.49, 0.87, 1.82, 2.68, 3.3, 3.57, 3.33, 2.83, 1.16, 0.5, 0.34]}, {"hop": 3, "between": ["E", "F"], "largest_moves": "Co by 2.7 Å", "r2SCAN_energies_along_it_eV": [0.49, 0.69, 1.43, 2.66, 3.03, 2.97, 2.91, 2.92, 2.68, 2.59]}, {"hop": 4, "between": ["F", "G"], "largest_moves": "Co by 2.6 Å", "r2SCAN_energies_along_it_eV": [2.59, 2.75, 2.92, 2.97, 3.07, 3.12, 3.33, 3.1, 2.86, 2.73, 2.67]}, {"hop": 5, "between": ["E", "G"], "largest_moves": "Co by 2.6 Å", "r2SCAN_energies_along_it_eV": [0.49, 0.66, 0.98, 1.78, 2.64, 2.91, 2.79, 2.74, 2.71, 2.67]}, {"hop": 6, "between": ["A", "A"], "largest_moves": "Co by 3.1 Å", "r2SCAN_energies_along_it_eV": [0.0, 0.24, 1.02, 1.97, 2.41, 2.05, 1.02, 0.25, 0.0]}], "a_sequence_of_hops_that_repeats": [1, 2, 3, 4, 5, 2, 1, 6], "at_the_highest_saddle": "Nearest to the guest are 9 Si at 2.38 to 2.92 Å."}, "r2SCAN_as_relaxed_by_sites_in_the_supercell_eV": {"96": 4.07}, "structures": {"about": "The cells are the host's r²SCAN ones. The atoms are those within 4.5 Å of the guest, in Å from it, as r²SCAN relaxed them. The saddle needn't lie beside the lowest form.", "space_group": "Fddd (70)", "conventional_cell_ang": [[4.78, 0.0, 0.0], [0.0, 8.231, 0.0], [0.0, 0.0, 8.519]], "supercell_ang": [[0.0, 8.231, -8.519], [0.0, -8.231, -8.519], [-9.56, 8.231, 0.0]], "lowest_form": ["Co 0.00 0.00 0.00", "Si 1.17 -0.67 -2.02", "Si -1.17 -0.70 2.06", "Si -1.15 0.77 -2.06", "Si 1.17 0.73 2.07", "Si -0.08 -2.61 -0.07", "Si -2.33 -1.41 -0.08", "Si -2.39 1.38 0.04", "Si 2.43 -1.33 0.05", "Si 2.42 1.41 -0.01", "Si 0.01 2.85 0.02", "Ti 1.19 -2.04 2.13", "Ti 1.20 2.11 -2.12", "Ti -1.18 2.12 2.16", "Si 1.17 -3.33 -2.14", "Si -1.16 -3.33 2.14", "Si -1.18 3.39 -2.12", "Si 1.21 3.41 2.13", "Si -3.56 -0.69 -2.14", "Si -3.56 0.75 2.14", "Si 3.58 0.74 -2.13", "Si 3.59 -0.67 2.15", "Si -0.09 -1.38 -4.14", "Si 0.00 1.35 -4.24", "Si 0.01 -1.30 4.26", "Si 0.01 1.34 4.26"], "highest_saddle": ["Co 0.00 0.00 0.00", "Si 1.03 0.72 2.02", "Si 0.92 -0.64 -2.17", "Si -1.33 -0.73 1.92", "Si -1.25 0.84 -1.94", "Si 2.23 -1.33 -0.08", "Si 2.25 1.36 -0.10", "Si -0.25 -2.64 -0.19", "Si -0.16 2.84 -0.09", "Si -2.54 -1.41 -0.30", "Si -2.67 1.41 0.01", "Ti 1.03 -2.08 2.01", "Ti -1.32 2.06 2.04", "Ti 1.03 2.09 -2.22", "Ti -1.98 -1.11 -3.28", "Si 1.05 3.35 2.03", "Si 3.43 -0.71 2.04", "Si 3.42 0.72 -2.21", "Si -1.34 -3.36 2.01", "Si 0.99 -3.36 -2.25", "Si -1.37 3.35 -2.24", "Si -3.75 0.68 2.09", "Si -0.16 -1.36 4.13", "Si -0.15 1.31 4.17", "Si -0.18 1.19 -4.29", "Ti 3.43 2.02 2.03"]}, "notes_on_the_results": {"doubts": ["The search reached its limit of time before it had tried every likely hop, so a lower path is likelier than usual."]}, "warnings_in_any_run_including_those_set_aside": {"cutoff_below_recommended": "The cutoff of 420 eV is below the recommended 500 eV.", "lost_moment": "An atom or the cell lost its initial magnetic moment.", "changed_spin": "The magnetic moment of an atom or the cell changed by 0.1 Bohr magnetons between two SCF runs.", "neb_electronic_states": "The barrier may be based on energies from two different electronic states.", "neb_end_point": "The last end point is at least 2.072 eV higher than another geometry on the same side of the energy maximum, so the barrier from this end point is underestimated.", "changed_orbitals": "An atom's p, d or f electrons moved to other orbitals or atoms between two SCF runs."}, "run_times": ["a stretch of the search, which is many r²SCAN relaxations and elastic bands, in our DFT code, 12 runs (95 atoms): 1,698 to 7,392 s each on 16 vCPUs (AMD EPYC).", "r²SCAN single point, at the higher cutoff and on the finer mesh, in our DFT code, 5 runs (95 atoms): 440 to 637 s each on 16 vCPUs (AMD EPYC)."]}